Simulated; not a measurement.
{"formula": "AgAlSnS4", "space_group": "Imma", "property": "band gap", "method": {"name": "HSE06, without phonons or spin–orbit coupling, but for the values that name the coupling", "program": "dft", "known_error": "In our tests on 80 compounds of Cu or Ag, HSE06 missed the measured gap by 0.35 eV on average, and was usually too narrow."}, "notes": ["HSE06's band edges were sought on its k-mesh, at points where the ground state's bands lie at or near their edges, and where its own levels pointed to a narrower gap. So a place that symmetry doesn't fix is usually taken from those bands, and is only rough.", "The change that spin–orbit coupling makes to the gap is from HSE06 made self-consistent with it.", "Coordinates of k are in the reciprocal axes of the conventional cell."], "values": {"band_gap_eV": 1.41, "gap_type": "indirect", "valence_top_at": "near k = (0.22, 0.17, 0.35)", "conduction_bottom_at": "Γ", "least_direct_gap_eV": 1.46, "least_direct_gap_at": "Γ", "band_gap_with_spin_orbit_eV": 1.41, "least_direct_gap_with_spin_orbit_eV": 1.44}, "structure": {"cell": {"a": 7.29, "b": 7.561, "c": 10.482}, "sites": [["Ag", "4e", 0, 0.25, 0.6427], ["Al", "4c", 0.25, 0.25, 0.25], ["Sn", "4a", 0, 0, 0], ["S", "8h", 0, 0.0339, 0.243], ["S", "8i", 0.24, 0.25, 0.015]], "relaxed_in": "r²SCAN", "starting_structure": "a calculated one from the Alexandria database"}, "ground_state": {"method": "r²SCAN", "program": "dft", "energy_above_hull_meV_per_atom": 17, "band_gap_eV": 0.88, "band_gap_with_spin_orbit_eV": 0.88, "magnetic_order": "none"}, "run_times": {"this_property": ["HSE06 single point with band energies, 2 runs (14 atoms): 15 s (16 k-points, bands at 1 k-point) and 37 s (4×4×4 k-mesh, bands at 4 k-points) on 16 vCPUs (AMD EPYC).", "HSE06+SOC single point with band energies (14 atoms, 16 k-points, bands at 1 k-point): 93 s on 16 vCPUs (AMD EPYC).", "Together these used 39 vCPU-minutes."]}}